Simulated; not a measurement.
{"formula": "Sr3Cr2O8", "space_group": "C2", "property": "relaxed structure and ground state", "method": {"name": "r²SCAN0", "program": "dft", "in_general": "The crystal is relaxed with density functional theory in a plane-wave PAW code, using r²SCAN0, a hybrid of r²SCAN with a quarter of exact exchange, with spin. DFT starts from a learned potential's guess (PET-MAD or PET-OMat) where that lies near the starting structure, and from the starting structure too where the guess goes far. A few collinear magnetic orders are tried wherever a moment survives, and the relaxation keeps the starting symmetry unless such an order lowers it. All this is at 0 K, for perfectly ordered crystals, without zero-point energy, spin–orbit coupling, a Hubbard U or long-range dispersion forces. Here r²SCAN relaxes each crystal first and searches its magnetic orders. r²SCAN0 then relaxes it again on a coarser k-mesh, and its energy is corrected to the usual mesh by the change that r²SCAN shows between the two. In HSE06, where we tested it, that leaves an error of about 2 meV per atom in an insulator, and up to 20 in a metal. Where both functionals give a crystal no moments and a gap of over 0.15 eV, and r²SCAN shows that the coarser mesh displaces its structure, that is corrected in the same way."}, "caution": "Some of these results are doubtful; see the notes after them.", "values": {"volume_Å3_per_atom": 13.63, "density_g_per_cm3": 4.64, "formation_energy_eV_per_atom": -2.553, "band_gap_eV": 3.41, "least_direct_gap_eV": 3.43, "magnetic_order": "ferromagnetic", "net_spin_moment_μB_per_formula_unit": 2.0, "largest_atomic_spin_moment_μB": 0.78}, "structure": {"cell": {"a": 9.58, "b": 5.54, "c": 7.393, "beta": 115.4}, "sites": [["Sr", "2a", 0, 0, 0], ["Sr", "4c", 0.2027, 0.9654, 0.6091], ["Cr", "4c", 0.0942, 0.4669, 0.7829], ["O", "4c", 0.0124, 0.7183, 0.2967], ["O", "4c", 0.0196, 0.2241, 0.3117], ["O", "4c", 0.174, 0.4268, 0.0289], ["O", "4c", 0.2304, 0.4716, 0.6962]], "relaxed_in": "r²SCAN0", "starting_structure": "a measured one from the Crystallography Open Database", "before_relaxation": {"space_group": "R-3m", "cell": {"a": 5.562, "c": 20.221}, "sites": [["Sr", "3a", 0, 0, 0], ["Sr", "6c", 0, 0, 0.203], ["Cr", "6c", 0, 0, 0.405], ["O", "6c", 0, 0, 0.323], ["O", "18h", 0.164, 0.836, 0.103]]}}, "measured": ["Measured at an unlisted temperature, in space group R-3m: a = 5.562 Å and c = 20.221 Å (Cuno and Müller-Buschbaum, Zeitschrift für anorganische und allgemeine Chemie, 1989; COD 2002131). The relaxed volume is 1.9% smaller. The relaxed crystal is less symmetric than the measured one: its cell's shape differs by strains of up to 0.4%, and its atoms are displaced by up to 0.21 Å."], "notes_on_the_results": {"notes": ["Relaxed Sr₃Cr₂O₈: space group C2, 13 atoms in the primitive cell, 13.63 Å³ per atom, 4.64 g/cm³", "The crystal began in space group R-3m with 13 atoms in the primitive cell, and lost some of that symmetry.", "Neighbours: Sr1 has 10 O (8 at 2.55 to 2.85 and 2 at 3.25 Å) [2 more O at 3.55 Å]. Sr2 has 10 O at 2.43 to 2.87 Å. Cr has 4 O (1 at 1.66 and 3 at 1.68 Å) [CrO₄ tetrahedron, angles 105 to 115°]. O1, O2 and O4 have 1 Cr at 1.68 Å and 4 Sr at 2.55 to 2.87 Å. O3 has 1 Cr at 1.66 Å and 3 Sr (1 at 2.43, 1 at 2.85 and 1 at 3.25 Å). The shortest Sr–Cr distance is 3.37 Å, Sr–Sr 3.51 Å and Cr–Cr 3.78 Å.", "Formation energy: −2.553 eV per atom, from fcc Sr (space group Fm-3m, ferromagnetic in the lowest state that our search found in r²SCAN0, unlike the real metal), antiferromagnetic bcc Cr (space group Im-3m) and O₂ molecules.", "Magnetism: ferromagnetic, with a net moment of 2.00 μB per formula unit (μ₀M = 0.132 T). The moments within atomic spheres, whose radii are about 0.4 of each atom's shortest bond and so grow with it, are Cr 0.78 μB. r²SCAN's lowest order has no gap, so the orders were also searched in r²SCAN with a U, and its best with opposed spins was then relaxed in r²SCAN0 too. In r²SCAN0 that lies 1.7 meV per Cr above parallel spins. In r²SCAN itself, the best order with opposed spins lies within 0.1 meV per Cr of parallel spins.", "r²SCAN had relaxed the crystal to 13.84 Å³ per atom.", "The first relaxation, in r²SCAN, ended with no gap, so r²SCAN0 was also started from the starting structure. That start ended within 4 meV per atom of the first, which is too near to rank them on these k-meshes. The first one's result is given.", "Band gap (r²SCAN0): 3.41 eV, indirect, from the zone-boundary point k = (0.5, 0.5, 0) to a point near k = (0.39, 0.25, 0.37). Both edges belong to the majority spin. The least direct gap within one spin is 3.43 eV, at the zone-boundary point k = (0.5, 0.5, 0). On this structure r²SCAN's gap is 0.22 eV, and its least direct gap within one spin is 0.29 eV. Here k is in the reciprocal axes of the conventional cell."]}, "run_times": {"this_calculation": ["r²SCAN single point, 31 runs: from 5 s (13 atoms, 128 k-points, light settings) to 3.1 min (13 atoms, 108 k-points, spin-polarised, light settings) on 4 vCPUs, summing to 18 min.", "r²SCAN single point, 39 runs (spin-polarised): from 6 s (26 atoms, 64 k-points, light settings) to 5.5 min (26 atoms, 392 k-points) on 16 vCPUs, summing to 37 min.", "r²SCAN relaxation, 6 runs (spin-polarised): from 93 s (13 atoms, 245 k-points, 6 steps) to 10 min (26 atoms, 120 k-points, 10 steps) on 16 vCPUs, summing to 30 min.", "r²SCAN+U single point, 30 runs: from 4 s (13 atoms, 108 k-points, light settings) to 1.8 min (13 atoms, 245 k-points, spin-polarised) on 4 vCPUs, summing to 14 min.", "r²SCAN+U single point, 8 runs (26 atoms, spin-polarised, light settings): from 10 s (64 k-points) to 26 s (54 k-points) on 16 vCPUs, summing to 2.1 min.", "r²SCAN+U search for the lowest filling of the orbitals, 4 runs (13 atoms, 16 k-points, spin-polarised, light settings): 8 to 84 s each on 4 vCPUs, summing to 2.9 min.", "r²SCAN0 single point, 17 runs (spin-polarised): from 2.0 min (13 atoms, 4×4×4 k-mesh) to 17 min (26 atoms, 32 k-points) on 16 vCPUs, summing to 2.1 h.", "r²SCAN0 single point, 2 runs (26 atoms, 49 k-points, spin-polarised): 3.6 min each on 32 vCPUs (AMD EPYC).", "PBEsol+U single point, 27 runs (spin-polarised): from 4 s (13 atoms, 16 k-points) to 50 s (26 atoms, 9 k-points) on 4 vCPUs, summing to 5.6 min.", "PBEsol+U single point (26 atoms, 9 k-points, spin-polarised): 28 s on 16 vCPUs (Intel Xeon).", "PBEsol+U search for the lowest filling of the orbitals, 8 runs (spin-polarised, light settings): from 41 s to 5.5 min (both of those: 26 atoms, 9 k-points) on 4 vCPUs, summing to 13 min.", "r²SCAN0 relaxation (26 atoms, 49 k-points, spin-polarised, 6 steps): 23 min on 32 vCPUs (AMD EPYC).", "r²SCAN0 relaxation, 7 runs (spin-polarised): from 7.2 min (13 atoms, 4×4×4 k-mesh, 8 steps) to 2.1 h (13 atoms, 98 k-points, 14 steps) on 16 vCPUs, summing to 6.6 h.", "PBEsol+U single point, with its SCF unconverged (13 atoms, 16 k-points, spin-polarised): 22 s on 4 vCPUs (AMD EPYC).", "r²SCAN single point with band energies, 3 runs (13 atoms, 567 k-points, spin-polarised): from 1.9 min (bands at 122 k-points) to 2.3 min (bands at 381 k-points) on 16 vCPUs (AMD EPYC), summing to 6.3 min.", "r²SCAN0 single point with band energies (13 atoms, 48 k-points, bands at 7 k-points, spin-polarised): 4.3 min on 16 vCPUs (AMD EPYC).", "Together these used 180 vCPU-hours."]}}